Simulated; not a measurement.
{"formula": "Co2Si", "space_group": "Pnma", "property": "magnetic ground state among collinear orders", "method": {"name": "r²SCAN", "program": "dft", "known_error": "On metals of V to Ni other than oxides and halides in our tests, it told rightly whether a magnet has a net moment or is an antiferromagnet in 82 of 96, made strong magnets' net moments 14% too large on average, and gave moments to 13 of 22 that have no magnetic order."}, "notes": ["The moments are spins alone, and a site's is that within a sphere whose radius is about 0.4 of its atom's shortest bond.", "A label such as Co1 counts that element's sites, in the structure's order.", "Moments that are too large can reverse the polarisation's sign, as they do in iron.", "r²SCAN puts the magnetic metals Cr, Fe and Co too low in energy beside many of their compounds, so one that has been made can seem unstable, most of all where that element is among its competing phases.", "In our tests r²SCAN made most magnetic metals' net moments too large, a few by over half. A weak moment can be several times too large, and even a large one may not be real."], "caution": "Some of these results are doubtful; see the notes after them.", "structure": {"cell": {"a": 4.853, "b": 3.705, "c": 6.966}, "sites": [["Co", "4c", 0.0353, 0.25, 0.2211], ["Co", "4c", 0.1727, 0.25, 0.5633], ["Si", "4c", 0.2009, 0.25, 0.8961]], "relaxed_in": "r²SCAN", "starting_structure": "a measured one from the Crystallography Open Database"}, "values": {"magnetic_order": "ferromagnetic", "kind_of_order_is_decided_in_this_method": true, "net_moment_μB_per_formula_unit": 1.53, "magnetisation_T": 0.57, "site_moments_μB": {"Co1": 1.08, "Co2": 0.67, "Si": -0.05}, "spin_polarisation_at_fermi_level_percent": -29, "list_of_orders": [{"order": "parallel spins", "energy_meV_per_magnetic_atom": 0}, {"order": "spins opposed in none of the Co1–Co1 pairs at 2.46 Å, half of the Co1–Co2 pairs at 2.58 Å, none of the Co2–Co2 pairs at 3.56 Å and half of the Co1–Co1 pairs at 3.61 Å", "energy_meV_per_magnetic_atom": 18.1}, {"order": "spins opposed in none of the Co1–Co1 pairs at 2.46 Å, half of the Co1–Co2 pairs at 2.58 Å, all of the Co2–Co2 pairs at 3.56 Å and half of the Co1–Co1 pairs at 3.61 Å", "energy_meV_per_magnetic_atom": 18.8}, {"order": "spins opposed in all of the Co1–Co1 pairs at 2.46 Å, half of the Co1–Co2 pairs at 2.58 Å, all of the Co2–Co2 pairs at 3.56 Å and half of the Co1–Co1 pairs at 3.61 Å (0.7 μB on Co)", "energy_meV_per_magnetic_atom": 51}]}, "ground_state": {"method": "r²SCAN", "program": "dft", "energy_above_hull_meV_per_atom": 4}, "notes_on_the_results": {"notes": ["By their coarse meshes of k-points, the list's energies can be several meV off.", "The polarisation is averaged over about 0.1 eV, and is negative since it favours the minority spin.", "Learned potentials relaxed some other structures of this formula and put them higher, and DFT didn't calculate them, so one may still be lower.", "This is the lowest state found from 17 collinear starts. The list's distances and energies, per Co, are from rougher runs with fewer k-points, on the structure relaxed from parallel spins. With the two compared states relaxed and with the full k-points, the best other state lies 16.2 meV per Co higher. The list leaves out further states, from +38 up."]}}